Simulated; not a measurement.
{"formula": "Sc3FeGe3", "space_group": "C2/m", "property": "relaxed structure and formation energy", "method": {"name": "r²SCAN", "program": "dft", "known_error": "On magnetic metals in our tests, it missed measured formation enthalpies by 0.08 eV per atom and volumes by 2% on average. Its competing phases and elements may have used any of our builds. Put on one zero, their energies agreed within 0.13 meV per atom in nine of ten, but about one magnetic run in fifty ended in another state."}, "notes": ["A learned potential took the relaxation's first steps, and DFT finished it. No distortion of lower symmetry was looked for, except any that an order of spins or orbitals brings, so the crystal may be unstable against one.", "The hull is built from a list of measured and predicted phases of these elements, in the same method. Most of those were relaxed by a learned potential and then loosely by DFT, which in a few left the potential's cell as it was.", "In our tests the cohesive energies of 22 transition metals missed by 0.4 eV per atom on average, and a compound carries its elements' errors in proportion.", "The states at the Fermi level are averaged over about 0.1 eV.", "A label such as Sc1 counts that element's sites, in the structure's order.", "The formation energy is relative to hcp Sc (ferromagnetic in r²SCAN, unlike the real metal; the moments lower that metal by about 40 meV per Sc atom), ferromagnetic bcc Fe and diamond Ge.", "Our list of phases has no other structure of this formula, so none was compared.", "r²SCAN puts the magnetic metals Cr, Fe and Co too low in energy beside many of their compounds, so one that has been made can seem unstable, most of all where that element is among its competing phases. In our tests, the formation energies of CoSb, Co₂P, Zr₂Co, HfCo₂, FeGe, FeSi and Cr₃Si lay about 0.1 to 0.2 eV per atom above measured ones, but those of Pt's alloys with Cr or Fe (CrPt₃, FePt, FePt₃ and Fe₃Pt) lay about as far below.", "r²SCAN can give a metal moments that are too large, or that the real one lacks, and can choose the wrong order."], "caution": "Some of these results are doubtful; see the notes after them.", "structure": {"cell": {"a": 10.117, "b": 4.032, "c": 13.139, "beta": 110.29}, "sites": [["Sc", "4i", 0.0267, 0, 0.3793], ["Sc", "4i", 0.0974, 0, 0.9207], ["Sc", "4i", 0.2425, 0, 0.2263], ["Fe", "4i", 0.2602, 0, 0.5926], ["Ge", "4i", 0.3641, 0, 0.4509], ["Ge", "4i", 0.3717, 0, 0.9254], ["Ge", "4i", 0.4631, 0, 0.7627]], "relaxed_in": "r²SCAN", "before_relaxation": {"source": "a calculated one from the Alexandria database", "space_group": "C2/m", "cell": {"a": 10.098, "b": 4.029, "c": 13.096, "beta": 110.45}, "sites": [["Sc", "4i", 0.0266, 0, 0.3811], ["Sc", "4i", 0.0966, 0, 0.9192], ["Sc", "4i", 0.242, 0, 0.2293], ["Fe", "4i", 0.2568, 0, 0.5877], ["Ge", "4i", 0.3617, 0, 0.4512], ["Ge", "4i", 0.3715, 0, 0.9254], ["Ge", "4i", 0.459, 0, 0.7586]]}}, "values": {"formation_energy_eV_per_atom": -0.74, "energy_above_hull_meV_per_atom": 27, "cohesive_energy_eV_per_atom": 4.79, "band_gap_eV": 0.0, "states_at_fermi_level_per_eV_per_atom": 0.44, "unenhanced_sommerfeld_coefficient_mJ_per_K2_per_mol_of_atoms": 1.04, "density_g_per_cm3": 5.4, "volume_Å3_per_atom": 17.95, "magnetic_order": "antiferromagnetic", "kind_of_order_is_decided_in_this_method": true, "net_moment_μB_per_formula_unit": 0.0, "dimensions_of_bonding": 3, "is_polar": false, "nearest_neighbours_Å": {"Fe–Ge": 2.34, "Ge–Ge": 2.6, "Sc–Ge": 2.75}, "neighbours": {"Sc1": "7 Ge at 2.77 to 3.21 Å, 4 Fe (2 at 2.88, 1 at 2.97 and 1 at 3.05 Å) and 5 Sc at 3.40 to 3.70 Å", "Sc2": "7 Ge at 2.75 to 3.06 Å and 8 Sc at 3.31 to 3.77 Å", "Sc3": "6 Ge at 2.78 to 2.94 Å, 2 Fe at 3.13 Å and 6 Sc at 3.31 to 3.55 Å", "Fe": "4 Ge (2 at 2.34, 1 at 2.43 and 1 at 2.45 Å), 6 Sc at 2.88 to 3.13 Å and 2 Fe at 3.11 Å", "Ge1": "3 Fe (2 at 2.34 and 1 at 2.43 Å), 1 Ge at 2.60 Å and 5 Sc (1 at 2.78, 2 at 2.92 and 2 at 2.95 Å)", "Ge2": "2 Ge at 2.61 and 2.66 Å and 7 Sc at 2.75 to 3.06 Å", "Ge3": "1 Fe at 2.45 Å, 1 Ge at 2.61 Å and 7 Sc at 2.77 to 2.94 Å"}, "lowest_mixture_of_other_formulas": [{"formula": "ScGe", "space_group": "Cmcm", "share_of_atoms": 0.857, "formation_energy_eV_per_atom": -0.895, "structure_is_from": "the Materials Project"}, {"formula": "Fe", "share_of_atoms": 0.143}], "energy_above_that_mixture_meV_per_atom": 27}, "notes_on_the_results": {"notes": ["The relaxed crystal is itself among the listed phases, one from Alexandria.", "In its magnetic order, a distortion shifts atoms by up to 0.03 Å, which is averaged out in the structure that is given."]}, "run_times": {"relaxation_and_ground_state": ["The learned potential PET-OMat, first guess at the structure, which DFT may not use (14 atoms): 10 s on 4 vCPUs (AMD EPYC).", "r²SCAN single point, 2 runs (14 atoms): 20 s (144 k-points, light settings) and 23 s (36 k-points, spin-polarised) on 4 vCPUs (AMD EPYC).", "r²SCAN single point, 22 runs (spin-polarised): from 12 s (14 atoms, 144 k-points, light settings) to 2.0 min (28 atoms, 240 k-points) on 16 vCPUs (AMD EPYC), summing to 13 min.", "r²SCAN relaxation, 6 runs: from 17 s (14 atoms, 144 k-points, 7 steps) to 1.8 min (28 atoms, 96 k-points, spin-polarised, 7 steps) on 16 vCPUs (AMD EPYC), summing to 6.5 min.", "r²SCAN single point with band energies (28 atoms, 240 k-points, bands at 274 k-points, spin-polarised): 4.8 min on 16 vCPUs (AMD EPYC).", "Together these used 6.6 vCPU-hours."]}}